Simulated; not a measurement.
{"formula": "CoPd4Au", "space_group": "Pmmm", "property": "a calculation that gave no result", "of": {"calculation": "small strains"}, "method": {"name": "small strains, for the crystal as relaxed in r²SCAN", "program": "The DFT code for the ground state"}, "notes": ["The remaining notes are on the crystal's structure and ground state.", "r²SCAN puts the magnetic metals Cr, Fe and Co too low in energy beside many of their compounds, so one that has been made can seem unstable, most of all where that element is among its competing phases.", "r²SCAN can give a metal moments that are too large, or that the real one lacks, and can choose the wrong order."], "structure": {"cell": {"a": 2.764, "b": 3.865, "c": 8.372}, "sites": [["Co", "1a", 0, 0, 0], ["Pd", "2q", 0, 0, 0.3232], ["Pd", "2t", 0.5, 0.5, 0.1554], ["Au", "1h", 0.5, 0.5, 0.5]], "relaxed_in": "r²SCAN", "starting_structure": "a calculated one from the Alexandria database"}, "ground_state": {"method": "r²SCAN", "program": "dft", "energy_above_hull_meV_per_atom": 30, "magnetic_order": "ferromagnetic"}, "notes_on_the_results": {"notes": ["A strained cell's electrons did not reach self-consistency."]}, "run_times": {"this_calculation": ["r²SCAN relaxation in a fixed cell for the elastic constants, 6 runs (6 atoms, 3,456 k-points, spin-polarised): from 83 s (2 steps) to 2.9 min (4 steps) on 16 vCPUs (Intel Xeon), summing to 12 min.", "r²SCAN relaxation in a fixed cell for the elastic constants, with its SCF unconverged, 5 runs (6 atoms, 3,456 k-points, spin-polarised): 9.4 to 24 min each on 16 vCPUs (Intel Xeon), summing to 71 min.", "r²SCAN relaxation in a fixed cell for the elastic constants (6 atoms, 3,456 k-points, spin-polarised, 5 steps): 53 min on 16 vCPUs (Intel Xeon).", "r²SCAN single point for the elastic constants (6 atoms, 3,456 k-points, spin-polarised): 37 s on 16 vCPUs (Intel Xeon).", "Together these used 36 vCPU-hours."]}}